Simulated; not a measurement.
{"formula": "AgAuIn2Se4", "space_group": "I-42m", "property": "electric field gradients and quadrupole couplings", "method": {"name": "r²SCAN+rVV10", "program": "dft", "known_error": "These runs use's own PAW data, which differ from the ground state's."}, "notes": ["The gradients are for atoms at rest. Vzz is the tensor's principal value of largest size. A coupling is the size of eQVzz/h, for the isotope's tabulated quadrupole moment Q (Stone, IAEA, INDC(NDS)-0833, 2021).", "Spin–orbit coupling is left out, which can move the gradients at and beside Au and In. In our tests it moved some heavy elements' by next to nothing, and Bi's in Bi₂Se₃ by over half.", "The remaining notes are on the crystal's structure and ground state.", "r²SCAN+rVV10 puts Cu's and Ag's filled d levels too high, so such a compound's gap is typically 0.6 to 1.1 eV too narrow, and can close."], "caution": "Some of these results are doubtful; see the notes after them.", "values": {"sites": {"Ag": {"Vzz_1e21_V_per_m2": -2.95, "asymmetry": 0.0}, "Au": {"Vzz_1e21_V_per_m2": -6.14, "asymmetry": 0.0, "Vzz_axis": "along c", "isotope": "197Au", "quadrupole_coupling_size_MHz": 81.2, "highest_NQR_line_MHz": 40.6}, "In": {"Vzz_1e21_V_per_m2": 1.7, "asymmetry": 0.0, "isotope": "115In", "quadrupole_coupling_size_MHz": 31.8, "highest_NQR_line_MHz": 5.3}, "Se": {"Vzz_1e21_V_per_m2": -16.2, "asymmetry": 0.5}}}, "structure": {"cell": {"a": 5.95, "c": 12.369}, "sites": [["Ag", "2a", 0, 0, 0], ["Au", "2b", 0, 0, 0.5], ["In", "4d", 0, 0.5, 0.25], ["Se", "8i", 0.2481, 0.2481, 0.3755]], "relaxed_in": "r²SCAN+rVV10", "starting_structure": "a calculated one from the Alexandria database"}, "ground_state": {"method": "r²SCAN+rVV10", "program": "dft", "energy_above_hull_meV_per_atom": 68, "magnetic_order": "none"}, "notes_on_the_results": {"notes": ["By Löwdin's projections in the DFT code, Au's d orbitals hold 9.81 electrons, and dxy + dx²−y² − (dxz + dyz)/2 − dz² is −0.01, with z along the axis of Vzz. These counts move charge from anions to cations, so they compare only between sites with like neighbours, and to about 0.03 electron. A positive imbalance makes Vzz more positive, but uneven p orbitals, which aren't counted, often outweigh it.", "The gradient at Au is less sure than the known error says. Those of linear gold(I) were 11 to 38% too small, and those of square-planar gold(III) up to 1.9 mm/s off, most of all where the measured one is near zero.", "At Ag, In and Se, a coarser mesh of k-points may change the gradient by up to a quarter, or by 0.04 × 10²¹ V/m² where it is small."]}, "run_times": {"this_property": ["r²SCAN+rVV10 single point with electric field gradients (8 atoms, 2,025 k-points): 46 s on 4 vCPUs (AMD EPYC).", "r²SCAN+rVV10 single point with electric field gradients on a coarser k-mesh as a check (8 atoms, 864 k-points): 81 s on 4 vCPUs (Intel Xeon).", "r²SCAN+rVV10 single point (8 atoms, 392 k-points): 36 s on 4 vCPUs (AMD EPYC).", "Together these used 11 vCPU-minutes."]}}